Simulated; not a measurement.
{"formula": "Ba2Ca3Au4", "space_group": "P2_1/c", "property": "relaxed structure and formation energy", "method": {"name": "r²SCAN", "program": "dft", "known_error": "On alloys and other crystals with few anions or none in our tests, it missed measured formation enthalpies by 0.05 eV per atom and volumes by 1.5% on average. Its competing phases and elements may have used any of our builds. Put on one zero, their energies agreed within 0.13 meV per atom in nine of ten, but about one magnetic run in fifty ended in another state."}, "notes": ["A learned potential took the relaxation's first steps, and DFT finished it. No distortion of lower symmetry was looked for, except any that an order of spins or orbitals brings, so the crystal may be unstable against one.", "The values with spin–orbit coupling rest on a further run, with no atom moved. All the others leave it out.", "The hull is built from a list of measured and predicted phases of these elements, in the same method. Most of those were relaxed by a learned potential and then loosely by DFT, which in a few left the potential's cell as it was.", "In our tests the cohesive energies of 22 transition metals missed by 0.4 eV per atom on average, and a compound carries its elements' errors in proportion.", "The states at the Fermi level are averaged over about 0.1 eV.", "A label such as Ca1 counts that element's sites, in the structure's order.", "The formation energy is relative to bcc Ba, fcc Ca and fcc Au.", "Our list of phases has no other structure of this formula, so none was compared."], "values": {"formation_energy_eV_per_atom": -0.783, "energy_above_hull_meV_per_atom": 0, "cohesive_energy_eV_per_atom": 3.45, "band_gap_eV": 0.0, "states_at_fermi_level_per_eV_per_atom": 0.54, "unenhanced_sommerfeld_coefficient_mJ_per_K2_per_mol_of_atoms": 1.28, "density_g_per_cm3": 7.39, "volume_Å3_per_atom": 29.54, "magnetic_order": "none", "formation_energy_with_spin_orbit_eV_per_atom": -0.79, "band_gap_with_spin_orbit_eV": 0.0, "states_at_fermi_level_with_spin_orbit_per_eV_per_atom": 0.52, "dimensions_of_bonding": 3, "is_polar": false, "nearest_neighbours_Å": {"Au–Au": 2.98, "Ca–Au": 3.07, "Ba–Au": 3.36}, "neighbours": {"Ba": "7 Au at 3.36 to 3.70 Å, 4 Ca (2 at 3.89, 1 at 3.94 and 1 at 3.99 Å) and 1 Ba at 4.16 Å", "Ca1": "6 Au (2 at 3.22, 2 at 3.24 and 2 at 3.28 Å), 4 Ca (2 at 3.63 and 2 at 3.64 Å) and 4 Ba at 3.89 Å", "Ca2": "6 Au at 3.07 to 3.17 Å, 2 Ca at 3.63 and 3.64 Å and 2 Ba at 3.94 and 3.99 Å", "Au1": "1 Au at 2.98 Å, 5 Ca at 3.07 to 3.28 Å and 3 Ba (1 at 3.36, 1 at 3.46 and 1 at 3.48 Å)", "Au2": "1 Au at 3.03 Å, 4 Ca at 3.10 to 3.24 Å and 4 Ba at 3.41 to 3.70 Å"}, "lowest_mixture_of_other_formulas": [{"formula": "Ca3Au2", "space_group": "R-3", "share_of_atoms": 0.556, "formation_energy_eV_per_atom": -0.747, "structure_is_by_analogy": true}, {"formula": "BaAu", "space_group": "Pnma", "share_of_atoms": 0.444, "formation_energy_eV_per_atom": -0.789, "structure_is_from": "the Materials Project"}], "energy_above_that_mixture_meV_per_atom": -17}, "structure": {"cell": {"a": 8.294, "b": 8.313, "c": 8.19, "beta": 109.68}, "sites": [["Ba", "4e", 0.3083, 0.1733, 0.4346], ["Ca", "2a", 0, 0, 0], ["Ca", "4e", 0.2482, 0.6681, 0.2515], ["Au", "4e", 0.0012, 0.6269, 0.872], ["Au", "4e", 0.4123, 0.5416, 0.6299]], "relaxed_in": "r²SCAN", "before_relaxation": {"source": "a calculated one from the Alexandria database", "space_group": "P2_1/c", "cell": {"a": 8.366, "b": 8.364, "c": 8.272, "beta": 109.83}, "sites": [["Ba", "4e", 0.3078, 0.1737, 0.4341], ["Ca", "2a", 0, 0, 0], ["Ca", "4e", 0.2482, 0.6668, 0.2516], ["Au", "4e", 0.0022, 0.6275, 0.8713], ["Au", "4e", 0.4123, 0.5432, 0.6319]]}}, "notes_on_the_results": {"notes": ["The relaxed crystal is itself among the listed phases, one from Alexandria.", "No lower state came from starting with parallel spins."]}, "run_times": {"relaxation_and_ground_state": ["The learned potential PET-MAD, first guess at the structure, which DFT may not use (18 atoms): 13 s on 4 vCPUs (AMD EPYC).", "r²SCAN single point, 5 runs (18 atoms): from 13 s (3×3×3 k-mesh, spin-polarised) to 25 s (180 k-points) on 16 vCPUs (AMD EPYC), summing to 93 s.", "r²SCAN relaxation (18 atoms, 72 k-points, 4 steps): 17 s on 16 vCPUs (AMD EPYC).", "r²SCAN single point with band energies (18 atoms, 90 k-points, bands at 161 k-points): 50 s on 16 vCPUs (AMD EPYC).", "r²SCAN single point with density of states (18 atoms, 36 k-points, 288-point k-mesh for the density of states): 25 s on 16 vCPUs (AMD EPYC).", "r²SCAN+SOC single point with density of states (18 atoms, 36 k-points, 288-point k-mesh for the density of states): 87 s on 16 vCPUs (AMD EPYC).", "Together these used 73 vCPU-minutes."]}}